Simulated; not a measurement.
{"formula": "Ta2Mo3", "space_group": "I4/mmm", "property": "relaxed structure and formation energy", "method": {"name": "r²SCAN", "program": "dft", "known_error": "On alloys and other crystals with few anions or none in our tests, it missed measured formation enthalpies by 0.05 eV per atom and volumes by 1.5% on average. Its competing phases and elements may have used any of our builds. Put on one zero, their energies agreed within 0.13 meV per atom in nine of ten, but about one magnetic run in fifty ended in another state."}, "notes": ["A learned potential took the relaxation's first steps, and DFT finished it. No distortion of lower symmetry was looked for, except any that an order of spins or orbitals brings, so the crystal may be unstable against one.", "The values with spin–orbit coupling rest on a further run, with no atom moved. All the others leave it out.", "The hull is built from a list of measured and predicted phases of these elements, in the same method. Most of those were relaxed by a learned potential and then loosely by DFT, which in a few left the potential's cell as it was.", "In our tests the cohesive energies of 22 transition metals missed by 0.4 eV per atom on average, and a compound carries its elements' errors in proportion.", "The states at the Fermi level are averaged over about 0.1 eV.", "A label such as Mo1 counts that element's sites, in the structure's order.", "The formation energy is relative to bcc Ta and bcc Mo.", "Our list of phases has no other structure of this formula, so none was compared."], "structure": {"cell": {"a": 3.198, "c": 16.074}, "sites": [["Ta", "4e", 0, 0, 0.4007], ["Mo", "2a", 0, 0, 0], ["Mo", "4e", 0, 0, 0.2034]], "relaxed_in": "r²SCAN", "before_relaxation": {"source": "a calculated one from the Alexandria database", "space_group": "I4/mmm", "cell": {"a": 3.213, "c": 16.147}, "sites": [["Ta", "4e", 0, 0, 0.4006], ["Mo", "2a", 0, 0, 0], ["Mo", "4e", 0, 0, 0.2032]]}}, "values": {"formation_energy_eV_per_atom": -0.197, "energy_above_hull_meV_per_atom": 0, "cohesive_energy_eV_per_atom": 6.76, "band_gap_eV": 0.0, "states_at_fermi_level_per_eV_per_atom": 0.55, "unenhanced_sommerfeld_coefficient_mJ_per_K2_per_mol_of_atoms": 1.3, "density_g_per_cm3": 13.13, "volume_Å3_per_atom": 16.44, "magnetic_order": "none", "formation_energy_with_spin_orbit_eV_per_atom": -0.203, "band_gap_with_spin_orbit_eV": 0.0, "states_at_fermi_level_with_spin_orbit_per_eV_per_atom": 0.55, "dimensions_of_bonding": 3, "is_polar": false, "nearest_neighbours_Å": {"Mo–Mo": 2.71, "Ta–Mo": 2.77}, "neighbours": {"Ta": "9 Mo (4 at 2.77, 4 at 2.81 and 1 at 3.17 Å) and 5 Ta (1 at 3.19 and 4 at 3.20 Å)", "Mo1": "8 Ta at 2.77 Å and 6 Mo (4 at 3.20 and 2 at 3.27 Å)", "Mo2": "9 Mo (4 at 2.71, 4 at 3.20 and 1 at 3.27 Å) and 5 Ta (4 at 2.81 and 1 at 3.17 Å)"}, "lowest_mixture_of_other_formulas": [{"formula": "Ta3Mo4", "space_group": "I4/mmm", "share_of_atoms": 0.7, "formation_energy_eV_per_atom": -0.199, "structure_is_from": "Alexandria"}, {"formula": "TaMo2", "space_group": "I4/mmm", "share_of_atoms": 0.3, "formation_energy_eV_per_atom": -0.182, "structure_is_from": "OQMD"}], "energy_above_that_mixture_meV_per_atom": -4}, "notes_on_the_results": {"notes": ["The relaxed crystal is itself among the listed phases, one from Alexandria.", "No lower state came from starting with parallel or opposed spins."]}, "run_times": {"relaxation_and_ground_state": ["The learned potential PET-MAD, first guess at the structure, which DFT may not use (5 atoms): 16 s on 4 vCPUs (AMD EPYC).", "r²SCAN single point, 10 runs: from 4 s (5 atoms, 1,125 k-points) to 30 s (10 atoms, 256 k-points, spin-polarised, light settings) on 4 vCPUs, summing to 2.1 min.", "r²SCAN relaxation, 2 runs (5 atoms): 10 s (512 k-points, 7 steps) and 16 s (1,125 k-points, 4 steps) on 4 vCPUs (Intel Xeon).", "r²SCAN single point with band energies (5 atoms, 576 k-points, bands at 255 k-points): 12 s on 4 vCPUs (AMD EPYC).", "r²SCAN single point with density of states (5 atoms, 243 k-points, 1,944-point k-mesh for the density of states): 6 s on 4 vCPUs (AMD EPYC).", "r²SCAN+SOC single point with density of states (5 atoms, 243 k-points, 1,944-point k-mesh for the density of states): 19 s on 4 vCPUs (AMD EPYC 9R45).", "Together these used 14 vCPU-minutes."]}}